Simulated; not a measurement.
{"formula": "Y2Zn17", "space_group": "R-3m", "property": "plasma frequency and Fermi velocity", "method": {"name": "r²SCAN", "program": "The DFT code and BoltzTraP2 26.3.1", "known_error": "In our tests on 28 metals, its plasma frequencies missed the measured ones by 13% in the median and were mostly too high, most of all in the magnets Fe and FeSn, at 1.7 and 2.6 times the measured."}, "notes": ["BoltzTraP2 interpolated the bands from 552 irreducible k-points. The sums over the Fermi surface are at 300 K, without spin–orbit coupling. The plasma frequency is Drude's, unscreened. All electrons are taken to have one mean free path λ, which isn't calculated. Correlations that make electrons heavier are left out."], "values": {"plasma_frequency_eV": 4.3, "rms_fermi_velocity_1e5_m_per_s": 7.37, "resistivity_times_mean_free_path_1e-16_ohm_m2": 20.4, "lowest_plasma_frequency_eV": 4.26, "highest_plasma_frequency_eV": 4.4, "resistivity_times_mean_free_path_along_best_axis_1e-16_ohm_m2": 20.1, "resistivity_times_mean_free_path_along_worst_axis_1e-16_ohm_m2": 20.6}, "structure": {"cell": {"a": 8.854, "c": 12.968}, "sites": [["Y", "6c", 0, 0, 0.3355], ["Zn", "6c", 0, 0, 0.0992], ["Zn", "9d", 0.5, 0, 0.5], ["Zn", "18f", 0.2955, 0, 0], ["Zn", "18h", 0.1626, 0.8374, 0.4866]], "relaxed_in": "r²SCAN", "starting_structure": "a measured one from the Crystallography Open Database"}, "ground_state": {"method": "r²SCAN", "program": "dft", "energy_above_hull_meV_per_atom": 0, "magnetic_order": "none"}, "notes_on_the_results": {"notes": ["The plasma frequency is 4.26 eV in the ab plane and 4.40 along c, with a root mean square of 4.30.", "The resistivity times λ is 20.6 × 10⁻¹⁶ Ω m² in the ab plane and 20.1 along c, with a harmonic mean of 20.4."]}, "run_times": {"this_property": ["r²SCAN single point with band energies, 7 runs (19 atoms, 175 k-points): from 10 s (bands at 44 k-points) to 62 s (bands at 552 k-points) on 16 vCPUs (AMD EPYC), summing to 4.1 min.", "BoltzTraP2, band interpolation and Boltzmann transport, 4 runs (19 atoms, 6 bands): from 6 s (44 irreducible k-points) to 7 s (552 irreducible k-points) on 4 vCPUs (AMD EPYC), summing to 25 s.", "Together these used 68 vCPU-minutes."]}}